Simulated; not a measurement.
{"formula": "IrB", "space_group": "P6_3/mmc", "property": "Mössbauer parameters", "of": {"nucleus": "193Ir"}, "method": {"name": "r²SCAN", "program": "dft", "known_error": "These runs use's own PAW data, which differ from the ground state's."}, "notes": ["Spin–orbit coupling is left out, which can move the gradients at and beside Ir. In our tests it moved some heavy elements' by next to nothing, and Bi's in Bi₂Se₃ by over half."], "structure": {"cell": {"a": 3.481, "c": 3.969}, "sites": [["Ir", "2c", "1/3", "2/3", 0.25], ["B", "2a", 0, 0, 0]], "relaxed_in": "r²SCAN", "starting_structure": "a calculated one from the Alexandria database"}, "values": {"sites": {"Ir": {"isomer_shift_mm_per_s": -0.78, "quadrupole_splitting_mm_per_s": -2.62, "Vzz_1e21_V_per_m2": -17.0, "asymmetry": 0, "Vzz_axis": "along c"}}}, "ground_state": {"method": "r²SCAN", "program": "dft", "energy_above_hull_meV_per_atom": 36, "magnetic_order": "none"}, "notes_on_the_results": {"notes": ["The parameters are for atoms at rest. Velocities are for the γ ray of 73 keV. The splitting has the sign of eQVzz, for the ground level's tabulated quadrupole moment Q of +751 mb (Stone, IAEA, INDC(NDS)-0833, 2021).", "By Löwdin's projections in the DFT code, Ir's d orbitals hold 7.85 electrons, and dxy + dx²−y² − (dxz + dyz)/2 − dz² is −0.18, with z along the axis of Vzz. These counts move charge from anions to cations, so they compare only between sites with like neighbours, and to about 0.03 electron. A positive imbalance makes Vzz more positive, but uneven p orbitals, which aren't counted, often outweigh it.", "The isomer shift is against Ir metal, from the density at the nucleus by a straight line that is fitted to the measured shifts of 7 sites. So few sites make the known error itself unsure, and five of them are complex ions, which we calculated in salts of our own choice.", "The remaining notes are on the crystal's structure and ground state.", "The crystal lies 36 meV per atom above another structure of this formula, one built by analogy with a form of CoB, in space group Cmcm."]}, "run_times": {"this_property": ["r²SCAN single point with electric field gradients (4 atoms, 28,672 k-points): 46 s on 4 vCPUs (Intel Xeon).", "r²SCAN single point with electric field gradients on a coarser k-mesh as a check (4 atoms, 11,109 k-points): 10 s on 4 vCPUs (Intel Xeon).", "r²SCAN single point (4 atoms, 6,137 k-points): 10 s on 4 vCPUs (AMD EPYC).", "Together these used 4.4 vCPU-minutes."]}}